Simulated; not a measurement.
{"formula": "Cs4Na2BiAs", "space_group": "P-6m2", "property": "spin–orbit splittings at the band edges", "method": {"name": "r²SCAN with spin–orbit coupling", "program": "dft", "known_error": "In our tests on 11 semiconductors with no atom heavier than tellurium, r²SCAN's split-off energies were typically 5% under the measured ones (in Carrier and Wei, arXiv:cond-mat/0403409), while its gaps are usually too narrow, and its spin splittings have had only one test against measurement (Sakano et al., arXiv:1205.3005)."}, "notes": ["The bands, and so the gap, were made self-consistent with spin–orbit coupling, with no atom moved.", "The remaining notes are on the crystal's structure and ground state.", "The ground state's two gaps alone don't show whether spin–orbit coupling has inverted the bands.", "Without spin–orbit coupling, the gap in r²SCAN+rVV10 of a compound of Pb, Bi or Po can be far wider than the real one, as it is in PbTe and Bi₂Te₃.", "With spin–orbit coupling a gap in r²SCAN+rVV10 is usually too narrow, unless the bands are inverted, so it needn't be nearer the real one than the gap without."], "caution": "Some of these results are doubtful; see the notes after them.", "structure": {"cell": {"a": 5.662, "c": 12.277}, "sites": [["Cs", "2g", 0, 0, 0.3445], ["Cs", "2h", "1/3", "2/3", 0.172], ["Na", "1e", "2/3", "1/3", 0], ["Na", "1f", "2/3", "1/3", 0.5], ["Bi", "1a", 0, 0, 0], ["As", "1d", "1/3", "2/3", 0.5]], "relaxed_in": "r²SCAN+rVV10", "starting_structure": "a calculated one from the Open Quantum Materials Database"}, "values": {"r²SCAN_gap_without_the_coupling_eV": 0.58, "r²SCAN_gap_with_the_coupling_eV": 0.22, "valence_top_at": "Γ", "conduction_bottom_at": "Γ", "valence_spin_splitting_meV": 0, "valence_spin_splitting_coefficient_α_eV_Å": "under 0.05", "conduction_spin_splitting_meV": 0, "conduction_spin_splitting_coefficient_α_eV_Å": "under 0.05"}, "ground_state": {"method": "r²SCAN+rVV10", "program": "dft", "energy_above_hull_meV_per_atom": 28, "magnetic_order": "none"}, "notes_on_the_results": {"notes": ["In so narrow a gap the coupling may have inverted the bands, which this calculation doesn't check.", "Without the coupling, neither edge is a threefold level that lies clear of the other bands, so no split-off energy is given.", "Spins at the valence edge: the band's two branches lie within 1 meV of each other. Near Γ they have no splitting that is linear in k, or one with a coefficient under 0.05 eV Å.", "Spins at the conduction edge: the band's two branches lie within 1 meV of each other. Near Γ they have no splitting that is linear in k, or one with a coefficient under 0.05 eV Å."]}, "run_times": {"this_property": ["r²SCAN single point, 2 runs (8 atoms): 14 s (32 k-points) and 21 s (147 k-points) on 4 vCPUs (Intel Xeon).", "r²SCAN single point with band energies, 2 runs (8 atoms, 108 k-points): 18 s (bands at 3 k-points) and 58 s (bands at 60 k-points) on 4 vCPUs (Intel Xeon).", "r²SCAN+SOC single point with band energies (8 atoms, 75 k-points, with a search for the band edges over many further k-points): 40 s on 16 vCPUs (Intel Xeon).", "Together these used 18 vCPU-minutes."]}}